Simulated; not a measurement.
{"material": "amorphous SiO₂/largely crystalline HfO₂ with an oxide layer of 75% Th and 25% Mg", "family": "dipole layers between amorphous silica and largely crystalline hafnia", "design": {"dopant": "Th", "codopant": "Mg", "share": 25}, "added_cations_1e14_per_cm2": {"Mg": 1.81, "Th": 5.44}, "method": "Learned potentials made this structure. NEP89 quenched the two films, and PET-MAD relaxed them, and then, with every mass set to 25 u, melted the middle of the stack at 5000 K, held it at 3200 K for 4.5 ps, cooled it to 1400 K in 9 ps and then to 100 K, and relaxed it. r²SCAN at 500 eV (PAW, Γ point, dipole correction) then relaxed it for up to 12 steps, towards 0.12 eV/Å. Atoms tagged 0 stayed where the potentials put them, and those tagged 2 moved as one body. The undoped stacks' and crystalline oxides' values were calculated beforehand in the DFT code, with the same PAW files. A threshold shift is the vacuum step of a blank, which is the same stack with a layer of HfO₂, less this stack's.", "check_against_measurements": "This method missed its check: for six elements, differences between mean shifts were 0.32 V off, where 0.25 was allowed and predicting no change gives 0.44. That supports a large change's direction, and not its size. The other quantities are unchecked. No measured shift was compared for Th.", "limits": "There is no silicon channel, gate metal or fixed charge, and the layer was put at the interface by hand. The potentials have no explicit long-range electrostatics. PET-MAD's energies favour large dipoles more than r²SCAN's do, so it probably exaggerates differences between layers. The slab's free faces can set its gap. The melt's height is fixed by an assumed volume for each oxide, which the added thickness mostly repeats.", "note": "This is one small glass. Its step scatters from glass to glass by 0.6 to 1.2 V, depending on the layer, so only the mean of many is a prediction. A state's shares are as the DFT code divides it among the atoms, and another division would give other shares.", "zero_of_the_shifts": "The blank only adds HfO₂ to HfO₂, which should shift nothing, yet its vacuum step lies 0.26 ± 0.05 V from that of the stack with no layer, for an unknown cause. So the zero of these shifts is unsure by about that much, and those from the blank were mostly more negative than the measured ones.", "threshold_shift_of_all_cells_V": {"mean": -0.426, "standard_error": 0.066, "cells": 126, "mean_from_the_stack_with_no_layer": -0.151}, "r2SCAN": {"vacuum_step_hafnia_less_silica_eV": -1.728, "slab_gap_eV": 3.772, "highest_filled_state_shares": {"O": 0.87, "Si": 0.0, "Hf": 0.03, "Th": 0.09, "Mg": 0.0}, "lowest_empty_state_shares": {"O": 0.42, "Si": 0.0, "Hf": 0.58, "Th": 0.0, "Mg": 0.0}, "threshold_shift_V": -0.102, "largest_force_left_eV_per_angstrom": 0.115, "dopants": {"Mg": {"effective_coordination_number": 4.01, "oxygen_bond_angstrom": 2.041, "share_of_its_oxygens_on_Si": 0.33, "share_of_its_oxygens_on_Hf": 0.78}, "Th": {"effective_coordination_number": 5.54, "oxygen_bond_angstrom": 2.322, "share_of_its_oxygens_on_Si": 0.41, "share_of_its_oxygens_on_Hf": 0.59}}, "Si_O_Si_bridges": 42, "oxygens_on_one_Si": 12, "O_O_bonds": 0}, "structure_from_the_learned_potentials": {"cell_angstrom": [10.5, 10.5, 29.0], "elements": "O O Si O O Si O O O O Si Si O Si O O Si Si Si O Si O O O Si Si O O O O Si Si O O O O Si O O O O O Si O Si Si O Si O O O O Si O O O O O O O O Si O Si Si Si O O Si O O O O O Hf O O O O O O Hf Hf Hf Hf O Hf Hf O O O O O O O Hf O Hf O O O O O O Hf O Hf Hf O O Hf O Hf O O O O O Hf Hf Hf O O Hf O O O Hf O O O Hf Hf O O Hf O O O O Hf Hf O O O O Th Mg O O O O O O Th O O Mg Th O Th Th O O O Th", "tags": "1001110011011110011100101001010001101000000101000011000101100111111101012112212121111221111122222121122112221122212211111111222211122122121122221111111111111111111111", "positions_angstrom": [[1.426, 6.474, 10.7], [4.109, 6.675, 7.232], [1.584, 4.051, 7.755], [9.97, 7.057, 12.42], [7.057, 5.604, 10.924], [1.48, 4.853, 10.809], [2.352, 7.379, 5.479], [8.678, 5.124, 7.372], [3.512, 1.82, 9.978], [8.232, 3.772, 9.356], [1.629, 8.667, 6.199], [6.458, 5.707, 12.441], [0.923, 1.83, 12.439], [1.531, 9.342, 9.188], [8.474, 9.243, 13.551], [1.655, 8.47, 7.826], [7.398, 9.168, 8.288], [1.987, 7.794, 14.096], [7.116, 0.044, 10.919], [3.959, 4.066, 14.266], [3.836, 0.393, 6.057], [2.869, 3.189, 7.287], [0.015, 3.386, 17.424], [0.127, 3.354, 7.591], [3.513, 5.175, 13.156], [7.943, 5.652, 6.008], [7.91, 9.407, 5.188], [0.507, 8.812, 10.325], [6.96, 10.434, 7.368], [3.05, 9.666, 9.828], [5.672, 6.67, 7.652], [6.789, 10.482, 5.747], [5.194, 10.15, 5.507], [1.438, 0.45, 8.71], [2.772, 6.397, 13.924], [5.534, 3.272, 6.413], [0.647, 7.64, 11.505], [0.074, 8.82, 5.711], [6.182, 8.06, 8.347], [6.534, 6.389, 6.32], [7.602, 4.289, 5.136], [2.514, 9.981, 5.805], [3.943, 3.288, 6.058], [5.884, 0.786, 10.157], [9.007, 8.393, 5.914], [6.889, 8.825, 13.397], [3.984, 0.674, 7.662], [2.973, 6.073, 6.226], [8.116, 2.613, 7.039], [3.692, 1.853, 5.303], [0.044, 4.26, 11.199], [1.865, 4.295, 9.34], [9.042, 3.619, 7.887], [3.614, 4.779, 5.404], [7.008, 1.477, 5.103], [5.744, 3.406, 10.174], [8.846, 6.849, 5.361], [4.845, 5.776, 12.431], [9.645, 4.201, 14.262], [8.65, 8.45, 7.512], [5.913, 5.393, 8.62], [3.073, 0.632, 8.994], [6.414, 9.535, 12.025], [9.32, 10.415, 14.322], [5.001, 2.055, 10.652], [6.778, 4.549, 9.711], [7.023, 4.412, 13.22], [8.136, 1.119, 11.536], [7.038, 2.917, 5.873], [7.81, 9.614, 9.767], [1.665, 5.462, 6.977], [8.115, 5.043, 16.245], [0.521, 5.972, 23.891], [4.407, 6.092, 20.224], [3.068, 4.603, 19.594], [8.162, 7.714, 21.882], [5.441, 0.718, 22.077], [9.921, 5.879, 20.194], [8.206, 2.462, 23.836], [4.652, 9.114, 20.244], [0.516, 2.472, 23.896], [3.762, 0.136, 16.132], [6.401, 7.869, 20.087], [10.021, 3.994, 19.308], [6.702, 6.039, 17.348], [0.514, 9.475, 23.897], [6.914, 4.213, 23.464], [0.329, 7.66, 19.733], [7.784, 7.448, 16.279], [6.103, 9.27, 14.726], [10.216, 7.98, 17.961], [5.59, 7.73, 18.203], [8.162, 4.211, 21.878], [8.206, 9.458, 23.842], [5.441, 4.218, 22.074], [1.664, 7.724, 23.468], [0.191, 0.72, 22.08], [1.222, 0.422, 20.078], [2.912, 7.729, 21.881], [6.65, 1.907, 19.849], [9.141, 9.979, 15.893], [8.162, 0.71, 21.884], [5.441, 7.721, 22.076], [9.637, 2.236, 20.292], [4.573, 3.952, 16.298], [0.189, 7.723, 22.081], [4.326, 2.469, 22.363], [6.912, 7.714, 23.467], [1.463, 3.364, 19.62], [2.726, 9.096, 14.743], [1.662, 0.723, 23.471], [8.211, 5.958, 23.837], [9.577, 2.467, 22.365], [8.151, 3.785, 18.681], [5.765, 2.466, 23.891], [2.957, 9.474, 23.841], [8.034, 1.049, 17.661], [9.908, 9.602, 20.321], [6.462, 3.957, 19.857], [3.491, 8.01, 19.011], [1.869, 2.306, 17.688], [2.909, 4.229, 17.628], [2.798, 1.118, 19.085], [8.273, 0.779, 19.592], [2.912, 4.221, 21.878], [2.962, 5.973, 23.832], [2.959, 2.476, 23.84], [9.579, 5.967, 22.365], [7.437, 9.396, 19.375], [2.581, 4.531, 11.987], [4.432, 3.103, 20.099], [9.575, 9.47, 22.368], [6.91, 0.713, 23.468], [1.827, 0.872, 16.204], [5.768, 5.967, 23.888], [4.329, 5.97, 22.359], [5.67, 4.251, 18.075], [0.191, 4.218, 22.08], [3.859, 2.073, 16.954], [0.398, 10.271, 14.086], [1.666, 4.22, 23.466], [4.324, 9.47, 22.366], [5.764, 9.466, 23.894], [2.912, 0.727, 21.884], [6.203, 2.902, 15.592], [8.785, 1.454, 14.26], [9.113, 6.302, 14.478], [4.777, 1.452, 18.864], [7.051, 6.048, 19.552], [5.263, 0.06, 17.461], [2.985, 8.958, 17.341], [4.732, 2.041, 12.21], [1.875, 9.076, 19.795], [7.006, 7.125, 13.186], [7.059, 9.452, 16.89], [2.026, 6.533, 19.241], [0.36, 0.729, 18.352], [5.556, 2.893, 13.714], [2.404, 0.453, 12.948], [0.651, 7.476, 15.0], [0.736, 9.394, 16.591], [8.438, 2.896, 16.23], [3.906, 0.965, 14.36], [5.213, 5.83, 16.137], [1.722, 8.378, 12.558], [9.418, 2.84, 12.369]]}, "structure_after_r2SCAN": {"cell_angstrom": [10.5, 10.5, 29.0], "elements": "O O Si O O Si O O O O Si Si O Si O O Si Si Si O Si O O O Si Si O O O O Si Si O O O O Si O O O O O Si O Si Si O Si O O O O Si O O O O O O O O Si O Si Si Si O O Si O O O O O Hf O O O O O O Hf Hf Hf Hf O Hf Hf O O O O O O O Hf O Hf O O O O O O Hf O Hf Hf O O Hf O Hf O O O O O Hf Hf Hf O O Hf O O O Hf O O O Hf Hf O O Hf O O O O Hf Hf O O O O Th Mg O O O O O O Th O O Mg Th O Th Th O O O Th", "tags": "1001110011011110011100101001010001101000000101000011000101100111111101012112212121111221111122222121122112221122212211111111222211122122121122221111111111111111111111", "positions_angstrom": [[1.577, 6.393, 10.604], [4.109, 6.675, 7.232], [1.584, 4.051, 7.755], [10.143, 7.006, 12.355], [7.198, 5.644, 10.828], [1.626, 4.782, 10.805], [2.352, 7.379, 5.479], [8.678, 5.124, 7.372], [3.553, 1.86, 9.932], [8.287, 3.762, 9.349], [1.629, 8.667, 6.199], [6.696, 5.685, 12.373], [1.17, 1.656, 12.282], [1.579, 9.343, 9.188], [8.64, 9.171, 13.525], [1.655, 8.47, 7.826], [7.398, 9.168, 8.288], [2.303, 7.57, 13.958], [7.118, 0.029, 10.936], [4.287, 3.85, 14.182], [3.836, 0.393, 6.057], [2.869, 3.189, 7.287], [0.557, 3.093, 17.305], [0.127, 3.354, 7.591], [3.784, 4.953, 13.084], [7.943, 5.652, 6.008], [7.91, 9.407, 5.188], [0.608, 8.765, 10.338], [6.96, 10.434, 7.368], [3.096, 9.694, 9.831], [5.672, 6.67, 7.652], [6.789, 10.482, 5.747], [5.194, 10.15, 5.507], [1.454, 0.449, 8.724], [3.062, 6.162, 13.877], [5.534, 3.272, 6.413], [0.833, 7.549, 11.446], [0.074, 8.82, 5.711], [6.182, 8.06, 8.347], [6.534, 6.389, 6.32], [7.602, 4.289, 5.136], [2.514, 9.981, 5.805], [3.943, 3.288, 6.058], [5.858, 0.72, 10.164], [9.007, 8.393, 5.914], [7.056, 8.759, 13.401], [3.984, 0.674, 7.662], [2.973, 6.073, 6.226], [8.116, 2.613, 7.039], [3.692, 1.853, 5.303], [0.199, 4.245, 11.28], [1.909, 4.208, 9.327], [9.042, 3.619, 7.887], [3.614, 4.779, 5.404], [7.008, 1.477, 5.103], [5.835, 3.382, 10.104], [8.846, 6.849, 5.361], [5.091, 5.583, 12.359], [9.933, 3.917, 14.234], [8.65, 8.45, 7.512], [5.913, 5.393, 8.62], [3.086, 0.658, 8.994], [6.499, 9.502, 12.074], [9.685, 10.186, 14.263], [5.05, 2.068, 10.586], [6.84, 4.56, 9.674], [7.408, 4.443, 13.126], [8.076, 1.146, 11.57], [7.038, 2.917, 5.873], [7.824, 9.624, 9.767], [1.665, 5.462, 6.977], [8.65, 4.857, 16.28], [1.118, 5.655, 23.759], [5.04, 5.721, 20.111], [3.594, 4.311, 19.469], [8.759, 7.396, 21.75], [6.038, 0.401, 21.946], [10.538, 5.577, 20.07], [8.803, 2.144, 23.705], [5.225, 8.81, 20.132], [1.113, 2.155, 23.764], [4.359, -0.209, 15.855], [6.959, 7.563, 19.97], [10.605, 3.681, 19.185], [7.118, 5.813, 17.187], [1.111, 9.158, 23.766], [7.511, 3.896, 23.332], [0.91, 7.376, 19.596], [8.097, 7.22, 15.991], [6.29, 9.178, 14.777], [10.743, 7.709, 17.854], [6.126, 7.493, 18.09], [8.759, 3.894, 21.747], [8.803, 9.141, 23.711], [6.038, 3.901, 21.942], [2.261, 7.406, 23.336], [0.788, 0.403, 21.948], [1.753, 0.18, 19.918], [3.509, 7.412, 21.75], [7.172, 1.637, 19.788], [9.62, 9.707, 15.822], [8.759, 0.393, 21.752], [6.038, 7.404, 21.944], [10.282, 1.866, 20.162], [5.059, 3.67, 16.138], [0.786, 7.406, 21.95], [4.923, 2.151, 22.231], [7.509, 7.396, 23.335], [2.026, 3.038, 19.504], [3.103, 8.826, 14.606], [2.259, 0.406, 23.34], [8.808, 5.64, 23.705], [10.174, 2.15, 22.234], [8.732, 3.407, 18.66], [6.362, 2.149, 23.759], [3.554, 9.157, 23.71], [8.521, 0.778, 17.58], [10.491, 9.3, 20.198], [6.985, 3.7, 19.7], [4.039, 7.788, 18.842], [2.42, 1.978, 17.486], [3.462, 3.914, 17.522], [3.342, 0.842, 18.92], [8.782, 0.53, 19.508], [3.51, 3.904, 21.746], [3.559, 5.656, 23.7], [3.556, 2.159, 23.708], [10.176, 5.65, 22.233], [7.98, 9.122, 19.281], [2.789, 4.424, 11.908], [4.986, 2.833, 19.918], [10.172, 9.153, 22.237], [7.508, 0.396, 23.337], [2.373, 0.57, 15.97], [6.366, 5.649, 23.756], [4.926, 5.652, 22.228], [6.3, 3.916, 17.855], [0.788, 3.9, 21.948], [4.379, 1.77, 16.718], [0.732, 10.005, 13.912], [2.264, 3.903, 23.334], [4.922, 9.153, 22.235], [6.361, 9.149, 23.763], [3.509, 0.41, 21.753], [6.695, 2.705, 15.353], [9.206, 1.237, 14.244], [9.387, 6.076, 14.364], [5.294, 1.187, 18.699], [7.614, 5.771, 19.359], [5.763, -0.196, 17.331], [3.516, 8.691, 17.175], [4.803, 2.101, 12.137], [2.442, 8.821, 19.661], [7.163, 7.099, 13.133], [7.568, 9.22, 16.85], [2.641, 6.272, 19.103], [0.937, 0.423, 18.16], [5.954, 2.745, 13.52], [2.687, 0.301, 12.837], [0.962, 7.282, 14.861], [1.258, 9.135, 16.454], [8.899, 2.688, 16.189], [4.37, 0.667, 14.113], [5.615, 5.579, 16.014], [2.021, 8.162, 12.438], [9.692, 2.65, 12.35]]}, "run_times": ["melt and quench of 2 cells with the learned potential PET-MAD, 64 runs (166 atoms): 3,061 to 6,061 s each on 4 vCPUs (AMD EPYC, Intel Xeon).", "r²SCAN relaxation, 127 runs (166 atoms): 162 to 914 s each on 16 vCPUs (AMD EPYC, Intel Xeon).", "HSE06 single point, 4 runs (166 atoms): 492 to 948 s each on 16 vCPUs (AMD EPYC, Intel Xeon)."]}